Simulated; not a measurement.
{"material": "amorphous SiO₂/largely crystalline HfO₂ with an oxide layer of 50% Bi and 50% La", "family": "dipole layers between amorphous silica and largely crystalline hafnia", "design": {"dopant": "La", "codopant": "Bi", "share": 50}, "added_cations_1e14_per_cm2": {"Bi": 3.63, "La": 3.63}, "method": "Learned potentials made this structure. NEP89 quenched the two films, and PET-MAD relaxed them, and then, with every mass set to 25 u, melted the middle of the stack at 5000 K, held it at 3200 K for 4.5 ps, cooled it to 1400 K in 9 ps and then to 100 K, and relaxed it. r²SCAN at 500 eV (PAW, Γ point, dipole correction) then relaxed it for up to 12 steps, towards 0.12 eV/Å. Atoms tagged 0 stayed where the potentials put them, and those tagged 2 moved as one body. The undoped stacks' and crystalline oxides' values were calculated beforehand in the DFT code, with the same PAW files. A threshold shift is the vacuum step of a blank, which is the same stack with a layer of HfO₂, less this stack's.", "check_against_measurements": "This method missed its check: for six elements, differences between mean shifts were 0.32 V off, where 0.25 was allowed and predicting no change gives 0.44. That supports a large change's direction, and not its size. The other quantities are unchecked. No measured shift was compared for Bi.", "limits": "There is no silicon channel, gate metal or fixed charge, and the layer was put at the interface by hand. The potentials have no explicit long-range electrostatics. PET-MAD's energies favour large dipoles more than r²SCAN's do, so it probably exaggerates differences between layers. The slab's free faces can set its gap. The melt's height is fixed by an assumed volume for each oxide, which the added thickness mostly repeats.", "note": "This is one small glass. Its step scatters from glass to glass by 0.6 to 1.2 V, depending on the layer, so only the mean of many is a prediction. A state's shares are as the DFT code divides it among the atoms, and another division would give other shares.", "zero_of_the_shifts": "The blank only adds HfO₂ to HfO₂, which should shift nothing, yet its vacuum step lies 0.26 ± 0.05 V from that of the stack with no layer, for an unknown cause. So the zero of these shifts is unsure by about that much, and those from the blank were mostly more negative than the measured ones.", "threshold_shift_of_all_cells_V": {"mean": -0.727, "standard_error": 0.077, "cells": 128, "mean_from_the_stack_with_no_layer": -0.463}, "r2SCAN": {"vacuum_step_hafnia_less_silica_eV": -1.528, "slab_gap_eV": 3.464, "highest_filled_state_shares": {"O": 0.76, "Si": 0.01, "Hf": 0.04, "La": 0.02, "Bi": 0.17}, "lowest_empty_state_shares": {"O": 0.4, "Si": 0.0, "Hf": 0.6, "La": 0.0, "Bi": 0.0}, "threshold_shift_V": 0.577, "largest_force_left_eV_per_angstrom": 0.235, "dopants": {"Bi": {"effective_coordination_number": 3.65, "oxygen_bond_angstrom": 2.189, "share_of_its_oxygens_on_Si": 0.36, "share_of_its_oxygens_on_Hf": 0.64}, "La": {"effective_coordination_number": 5.59, "oxygen_bond_angstrom": 2.461, "share_of_its_oxygens_on_Si": 0.22, "share_of_its_oxygens_on_Hf": 0.78}}, "Si_O_Si_bridges": 44, "oxygens_on_one_Si": 8, "O_O_bonds": 0}, "structure_from_the_learned_potentials": {"cell_angstrom": [10.5, 10.5, 29.0], "elements": "O O O O Si O O Si O O O Si O O Si O O Si O O O O O O O O O O Si O Si O Si O O Si O Si O O O O Si O Si O O Si O O Si Si Si O O Si O O O O O Si Si O Si Si O Si Si Si O O O O O O O O O O Hf Hf Hf Hf Hf O Hf O O Hf Hf O O O O O O O O Hf O O O Hf Hf O Hf O O Hf Hf O Hf O O Hf O O O O O O Hf O O Hf Hf Hf O O Hf Hf Hf O Hf O O O O O O O O O O La Bi O La O O O O O Bi Bi O La O La O O Bi O", "tags": "01000010101100001000110010110110011101110110101010101000111111100011011021212121222121112212122222112212122111122221211112211211211122221111122111111111111111111111", "positions_angstrom": [[1.927, 1.31, 7.413], [8.914, 7.067, 14.205], [3.949, 4.829, 5.641], [0.362, 1.265, 5.292], [1.901, 1.433, 5.78], [4.692, 8.739, 5.157], [7.523, 4.788, 14.407], [2.369, 4.428, 5.771], [9.549, 10.22, 11.565], [0.579, 6.617, 7.215], [1.796, 3.744, 11.802], [7.629, 5.793, 10.607], [9.398, 4.539, 6.992], [5.057, 4.369, 7.842], [8.849, 8.543, 5.837], [2.846, 0.21, 5.265], [0.265, 6.402, 11.624], [0.757, 1.27, 8.529], [10.086, 7.746, 5.116], [2.122, 8.178, 5.636], [8.205, 1.598, 10.331], [8.425, 4.367, 10.564], [7.41, 8.107, 5.204], [7.438, 3.297, 8.218], [5.539, 3.018, 10.134], [5.612, 6.641, 6.451], [4.745, 7.962, 9.383], [2.367, 7.206, 10.116], [5.364, 5.053, 6.411], [1.265, 1.198, 11.836], [5.511, 2.79, 11.754], [6.166, 9.104, 7.275], [8.04, 3.655, 6.741], [1.348, 9.082, 12.092], [0.374, 5.365, 9.316], [9.001, 8.194, 9.0], [9.86, 1.13, 7.724], [8.372, 2.919, 11.274], [6.77, 10.105, 11.397], [0.683, 2.548, 9.587], [2.357, 2.89, 5.218], [8.241, 6.966, 9.71], [7.55, 6.264, 13.757], [6.804, 4.389, 5.93], [0.684, 10.26, 11.248], [1.598, 4.3, 7.227], [4.055, 9.418, 11.283], [5.981, 8.136, 5.968], [8.315, 9.603, 9.381], [1.528, 5.65, 5.017], [5.236, 10.482, 10.912], [9.491, 1.085, 6.137], [6.126, 3.991, 8.99], [8.904, 10.156, 5.686], [3.611, 9.394, 7.463], [0.962, 7.053, 5.698], [4.624, 3.738, 12.7], [0.015, 8.029, 9.516], [7.391, 6.266, 12.125], [0.922, 0.02, 9.605], [6.296, 5.402, 9.782], [8.214, 0.01, 10.699], [3.737, 7.865, 10.695], [8.875, 8.168, 7.411], [4.966, 9.235, 8.354], [0.256, 5.11, 7.73], [3.981, 7.096, 12.133], [0.773, 2.643, 11.231], [3.306, 9.262, 5.864], [0.779, 6.734, 10.157], [5.236, 0.052, 9.285], [8.444, 2.309, 5.917], [2.565, 6.627, 23.921], [7.741, 1.205, 17.907], [2.561, 1.377, 23.924], [1.352, 6.504, 17.447], [6.063, 9.067, 23.98], [7.074, 3.959, 17.388], [4.31, 1.417, 21.97], [5.366, 9.901, 17.416], [9.564, 5.256, 22.45], [4.313, 2.67, 23.554], [0.814, 7.919, 23.552], [7.292, 10.47, 16.519], [7.812, 7.92, 23.551], [9.638, 5.308, 20.343], [0.675, 2.84, 19.899], [9.341, 10.463, 20.319], [7.812, 1.42, 21.969], [0.813, 2.669, 23.552], [0.775, 6.182, 19.512], [2.564, 9.067, 23.983], [0.676, 8.384, 15.477], [0.815, 4.141, 22.164], [0.809, 1.418, 21.968], [2.564, 3.818, 23.981], [9.562, 6.624, 23.922], [7.81, 6.669, 21.967], [4.069, 1.214, 18.599], [1.251, 4.433, 16.451], [6.061, 6.626, 23.922], [9.563, 3.815, 23.975], [3.454, 8.027, 18.525], [2.566, 0.006, 22.455], [4.267, 1.061, 16.557], [6.063, 1.377, 23.924], [6.063, 5.256, 22.451], [6.33, 2.908, 19.883], [4.455, 5.351, 18.082], [2.361, 8.177, 16.718], [4.421, 2.333, 20.143], [7.813, 9.392, 22.164], [6.063, 0.006, 22.454], [9.564, 9.064, 23.975], [6.064, 3.818, 23.978], [7.769, 1.385, 19.84], [4.311, 6.667, 21.965], [8.191, 8.897, 17.352], [5.645, 8.12, 19.843], [8.797, 0.709, 15.427], [9.03, 2.937, 19.75], [4.313, 4.14, 22.164], [4.313, 7.918, 23.552], [3.799, 3.04, 16.359], [5.905, 1.115, 15.49], [7.814, 2.67, 23.552], [4.52, 9.656, 19.219], [7.7, 4.561, 19.289], [4.313, 9.39, 22.165], [2.573, 5.809, 20.31], [0.786, 9.898, 19.66], [4.419, 6.481, 19.68], [9.565, 0.005, 22.452], [0.817, 9.392, 22.165], [2.564, 5.255, 22.451], [7.813, 4.142, 22.163], [6.001, 0.253, 20.319], [8.169, 6.256, 18.391], [6.128, 5.449, 20.312], [2.143, 4.885, 14.648], [0.572, 2.651, 15.923], [9.563, 1.373, 23.924], [0.812, 6.666, 21.967], [2.626, 3.037, 20.321], [3.337, 7.554, 15.064], [0.464, 0.39, 16.17], [5.283, 4.649, 16.337], [1.155, 9.408, 17.829], [1.19, 7.176, 13.418], [2.677, 10.175, 20.335], [2.86, 10.306, 15.988], [9.968, 5.012, 15.994], [0.689, 1.268, 18.786], [9.815, 2.831, 11.99], [9.417, 7.212, 16.341], [4.747, 8.323, 13.721], [4.859, 1.286, 11.796], [8.551, 3.173, 15.562], [7.076, 2.841, 12.271], [8.015, 8.067, 19.703], [10.475, 8.004, 19.67], [0.868, 4.239, 18.528], [2.777, 3.154, 13.559], [6.258, 7.059, 14.398]]}, "structure_after_r2SCAN": {"cell_angstrom": [10.5, 10.5, 29.0], "elements": "O O O O Si O O Si O O O Si O O Si O O Si O O O O O O O O O O Si O Si O Si O O Si O Si O O O O Si O Si O O Si O O Si Si Si O O Si O O O O O Si Si O Si Si O Si Si Si O O O O O O O O O O Hf Hf Hf Hf Hf O Hf O O Hf Hf O O O O O O O O Hf O O O Hf Hf O Hf O O Hf Hf O Hf O O Hf O O O O O O Hf O O Hf Hf Hf O O Hf Hf Hf O Hf O O O O O O O O O O La Bi O La O O O O O Bi Bi O La O La O O Bi O", "tags": "01000010101100001000110010110110011101110110101010101000111111100011011021212121222121112212122222112212122111122221211112211211211122221111122111111111111111111111", "positions_angstrom": [[1.927, 1.31, 7.413], [9.054, 6.934, 14.106], [3.949, 4.829, 5.641], [0.362, 1.265, 5.292], [1.901, 1.433, 5.78], [4.692, 8.739, 5.157], [7.953, 4.465, 13.995], [2.369, 4.428, 5.771], [9.606, 10.175, 11.54], [0.579, 6.617, 7.215], [1.823, 3.729, 11.852], [7.719, 5.711, 10.533], [9.398, 4.539, 6.992], [5.057, 4.369, 7.842], [8.849, 8.543, 5.837], [2.846, 0.21, 5.265], [0.256, 6.376, 11.617], [0.757, 1.27, 8.529], [10.086, 7.746, 5.116], [2.122, 8.178, 5.636], [8.326, 1.525, 10.234], [8.505, 4.285, 10.504], [7.41, 8.107, 5.204], [7.438, 3.297, 8.218], [5.553, 2.917, 10.049], [5.612, 6.641, 6.451], [4.753, 7.91, 9.303], [2.386, 7.17, 10.266], [5.364, 5.053, 6.411], [1.28, 1.161, 11.846], [5.581, 2.727, 11.664], [6.166, 9.104, 7.275], [8.04, 3.655, 6.741], [1.42, 9.137, 12.151], [0.414, 5.358, 9.309], [9.027, 8.133, 8.986], [9.86, 1.13, 7.724], [8.441, 2.836, 11.197], [6.821, 10.12, 11.415], [0.698, 2.522, 9.614], [2.357, 2.89, 5.218], [8.33, 6.807, 9.55], [7.834, 6.005, 13.608], [6.804, 4.389, 5.93], [0.734, 10.214, 11.197], [1.598, 4.3, 7.227], [4.146, 9.323, 11.308], [5.981, 8.136, 5.968], [8.289, 9.486, 9.426], [1.528, 5.65, 5.017], [5.278, 10.434, 10.936], [9.491, 1.085, 6.137], [6.124, 3.959, 8.972], [8.904, 10.156, 5.686], [3.611, 9.394, 7.463], [0.962, 7.053, 5.698], [4.763, 3.729, 12.594], [0.05, 8.031, 9.512], [7.544, 6.283, 12.015], [0.966, -0.0, 9.574], [6.325, 5.328, 9.816], [8.262, -0.037, 10.69], [3.849, 7.803, 10.658], [8.875, 8.168, 7.411], [4.966, 9.235, 8.354], [0.256, 5.11, 7.73], [4.273, 6.942, 11.976], [0.82, 2.64, 11.259], [3.306, 9.262, 5.864], [0.767, 6.721, 10.163], [5.244, 0.016, 9.312], [8.444, 2.309, 5.917], [3.058, 6.405, 23.307], [8.299, 0.951, 17.248], [3.054, 1.156, 23.31], [1.845, 6.152, 16.984], [6.556, 8.845, 23.366], [7.507, 3.616, 16.808], [4.803, 1.196, 21.356], [5.901, 9.52, 16.781], [10.056, 5.034, 21.835], [4.806, 2.449, 22.94], [1.307, 7.698, 22.937], [7.907, 10.085, 15.953], [8.305, 7.698, 22.937], [10.014, 5.246, 19.732], [1.194, 2.555, 19.485], [9.853, 10.218, 19.688], [8.305, 1.198, 21.355], [1.306, 2.448, 22.938], [1.286, 5.958, 19.01], [3.057, 8.846, 23.369], [1.25, 7.875, 14.845], [1.308, 3.919, 21.549], [1.302, 1.197, 21.354], [3.056, 3.597, 23.367], [10.055, 6.402, 23.308], [8.303, 6.448, 21.353], [4.608, 0.913, 17.886], [1.546, 3.963, 16.122], [6.554, 6.405, 23.307], [10.056, 3.594, 23.361], [3.878, 7.776, 18.032], [3.058, -0.216, 21.84], [4.861, 0.654, 15.839], [6.556, 1.156, 23.31], [6.556, 5.034, 21.836], [6.828, 2.64, 19.27], [4.916, 5.018, 17.523], [2.74, 7.796, 16.257], [4.941, 2.001, 19.463], [8.306, 9.171, 21.55], [6.556, -0.215, 21.84], [10.057, 8.842, 23.361], [6.557, 3.596, 23.364], [8.313, 1.124, 19.197], [4.804, 6.446, 21.35], [8.699, 8.577, 16.949], [6.158, 7.856, 19.229], [9.397, 0.198, 14.794], [9.514, 2.725, 19.202], [4.806, 3.919, 21.55], [4.806, 7.696, 22.937], [4.326, 2.598, 15.583], [6.569, 0.756, 14.892], [8.306, 2.449, 22.938], [5.041, 9.377, 18.591], [8.136, 4.269, 18.661], [4.806, 9.169, 21.551], [3.095, 5.534, 19.752], [1.325, 9.725, 18.816], [4.917, 6.21, 19.071], [10.058, -0.216, 21.838], [1.31, 9.17, 21.551], [3.056, 5.034, 21.837], [8.306, 3.921, 21.548], [6.489, 0.031, 19.695], [8.474, 5.977, 17.694], [6.632, 5.206, 19.718], [2.577, 4.603, 14.498], [1.081, 2.221, 15.269], [10.056, 1.152, 23.31], [1.305, 6.445, 21.353], [3.174, 2.748, 19.724], [3.875, 7.122, 14.778], [1.123, -0.236, 14.519], [5.753, 4.365, 15.723], [1.746, 9.416, 16.934], [1.905, 6.521, 13.048], [3.16, 9.966, 19.684], [3.582, 9.931, 14.986], [10.281, 4.56, 15.71], [1.178, 1.126, 18.281], [9.839, 2.758, 12.01], [9.826, 6.838, 16.065], [5.24, 8.073, 13.619], [4.858, 1.253, 11.77], [8.99, 2.693, 15.04], [7.137, 2.679, 12.15], [8.547, 7.73, 19.208], [11.046, 7.81, 18.89], [1.316, 4.006, 18.154], [3.047, 2.81, 13.48], [6.495, 6.577, 14.364]]}, "run_times": ["melt and quench of 2 cells with the learned potential PET-MAD, 64 runs (164 atoms): 2,328 to 7,603 s each on 4 vCPUs (AMD EPYC, Intel Xeon).", "r²SCAN relaxation, 128 runs (164 atoms): 131 to 1,027 s each on 16 vCPUs (AMD EPYC, Intel Xeon).", "HSE06 single point, 4 runs (164 atoms): 417 to 1,067 s each on 16 vCPUs (AMD EPYC, Intel Xeon)."]}